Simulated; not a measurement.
{"formula": "TmNi4Au", "space_group": "F-43m", "property": "optical response and colour of a metal", "method": {"name": "r²SCAN", "program": "our DFT code", "known_error": "In our tests on 21 metals, its reflectance near 633 nm missed the measured one by 4 percentage points in the median, but by 19 to 28 in copper, TiN and AuAl₂, and in an earlier test by 38 in VN."}, "notes": ["The spectrum is that of independent particles, without local fields or spin–orbit coupling. The free electrons' damping isn't calculated, but taken as 0.1 eV. The transitions between bands are smeared by 0.1 eV, and their lifetimes, which would smooth peaks and dips, are left out.", "A reflectance is a flat surface's at normal incidence, and the colour is that of its mirror reflection in daylight. They and ε are means over polarisations. The film is free-standing and has that mean ε, and the sunlight is AM1.5G. The sphere is far smaller than the wavelength, and a value for a range is a mean over photon energy.", "These are the figures of the magnetic order that is given, and can change much with that order. The plasma energy and colour can be far off if the moments are false. The 4f electrons of Tm are held in the core, so every transition from or to them is missing.", "The lowest plasmon is taken as the first energy at which ε₁ rises through zero with an ε₂ under 2, or under 5 if that zero is sharp.", "The remaining notes are on the crystal's structure and ground state.", "Tm is calculated as trivalent, with its 4f electrons held in the core, so their moment and levels are left out. Its PAW file is pslibrary's, regenerated with an added f projector that was set by agreement with VASP.", "The ground state's values with spin–orbit coupling are our DFT code's without it, plus the changes that VASP finds in r²SCAN, since our DFT code can't add it with our PAW files that hold 4f electrons in the core."], "caution": "The crystal's structure or ground state is in some doubt; see the notes after the results.", "structure": {"cell": {"a": 6.867}, "sites": [["Tm", "4a", 0, 0, 0], ["Ni", "16e", 0.6242, 0.6242, 0.6242], ["Au", "4c", 0.25, 0.25, 0.25]], "relaxed_in": "r²SCAN", "starting_structure": "a calculated one from the Materials Project"}, "values": {"unscreened_plasma_energy_of_free_electrons_eV": 3.3, "lowest_plasmon_eV": null, "interband_onset_eV": null, "reflectance_percent": {"450 nm": 59, "550 nm": 65, "633 nm": 66, "650 nm": 66}, "permittivity_at_633_nm": {"ε1": -11, "ε2": 25}, "interband_ε2": {"0.5 eV": 68, "0.75 eV": 51, "1 eV": 56, "1.25 eV": 41, "1.5 eV": 39, "2 eV": 24, "3 eV": 7.7, "5 eV": 6.3}, "plasmonic_quality_−ε1/ε2_at_633_nm": 0.43, "colour_CIELAB": {"L*": 85, "a*": -1, "b*": 6, "C*": 6}, "sunlight_absorbed_by_an_opaque_piece_percent": 36, "daylight_through_a_10_nm_film_percent": 22, "absorption_of_a_small_sphere_in_water_um2_per_um3": {"400 to 700 nm": 20, "700 to 1350 nm": 3.6}, "mean_interband_ε2_from_800_to_2500_nm": 49}, "ground_state": {"method": "r²SCAN", "program": "our DFT code", "energy_above_hull_meV_per_atom": 7, "magnetic_order_without_4f_moments": "ferromagnetic"}, "notes_on_the_results": {"notes": ["The mean ε₁ first rises through zero at 0.65 eV, but with an ε₂ of 55 that is too damped to count as a plasmon. The mean ε has no plasmon up to 24 eV.", "Up to 8 eV, the mean ε₂ of the transitions between bands has a local peak of 8.3 at 5.9 eV. It is already over 1 at 0.3 eV, the lowest energy that is looked at, so no onset is given.", "The absorption of a small sphere of it in water has no strong, clear peak between 0.5 and 5 eV, but rises to 69 μm² per μm³ by 5 eV. The sphere's plasmon needs ε₁ near −3.5 and a small ε₂.", "The remaining notes are on the crystal's structure and ground state.", "DFT often gives a metal weak moments, outside its 4f shells, that the real one lacks, so this one's may not be real."]}, "run_times": {"this_property": ["Our DFT code, r²SCAN single point with independent-particle optics (6 atoms, 10×10×10 k-mesh, 51 empty bands, spin-polarised): 12 min on 4 vCPUs (AMD EPYC)."]}}